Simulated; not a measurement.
{"subject": "Diffusion of Ta in place of Al, with one Al vacancy, along the Σ5 (310)[001] symmetric tilt boundary of CuAl2 (θ phase)", "series": ["Vacancies, alone or with a guest, diffusing along the Σ5 (310)[001] symmetric tilt boundary of CuAl2 (θ phase), in which the moving element changes", "Diffusion of Ta in place of Al, with one Al vacancy, along grain boundaries of CuAl2 (θ phase), in which the boundary changes"], "method": "Plane-wave PAW r²SCAN, at a cutoff of 450 eV, with no spin–orbit coupling, zero-point energy, tunnelling or entropy. The periodic cell has 168 sites and one defect, 9.6 Å from its images. Its size is fixed, as are the atoms at its second boundary, 13.4 Å away. The perfect crystal's cell has 96 sites, and meshes that are about as dense. A learned potential proposed the defect's forms and the hops between them, some of several atoms at once, within about 4.5 Å of the boundary. An optimiser of ours then relaxed on r²SCAN's forces the forms that might be lowest, and the forms and saddles of the lowest routes, aiming at 0.03 eV/Å, on 4 k-points and with a Gaussian smearing of 0.25 eV. It passed by those of the host's hops that the potential, corrected by the case's DFT results, put about 0.3 eV or more under their route's top. For some lesser hop it found only a path that stays under the route's top, and no saddle. Hops in which atoms pass from site to site in a ring round the cell, or that take an antisite about half its width from the rest of the defect, were left out. Each relaxed hop was traced from end to end, in steps that move no atom by more than about 1 Å, so a short one may have no points but its ends and its top. No frequencies were calculated. Each energy is a single point on 23 k-points, with a search for lower electronic states, extrapolated from a smearing of 0.15 eV. There the program solves a few k-points and interpolates to the rest, and the search's trials take a coarser mesh. The other methods are such single points on r²SCAN's deciding structures, on 23 k-points, scaled to their own volume of CuAl2: PBEsol (360 eV, lengths × 1.0011) and RPBE (360 eV, lengths × 1.0199). Lengths, charges and moments are r²SCAN's. A route is a chain of hops that carries Ta on without end, at least partly along the named direction, and its migration barrier is its highest point over that defect's lowest form. A guest and its vacancy or extra atom travel together, within about half the cell's width, so routes on which they part are left out. Of the host's atoms only Al was sent from site to site, so forms and routes with antisites weren't sought, though any that turned up count. They could raise or lower the barrier. Each migration barrier counts from the lowest state in its own cell, so where the boundary binds the mover it can have a higher one than the crystal and still carry more.", "known_errors": "In random cases without a gap, a second search, twice as hard and on another potential, changed the easiest direction's value by 0.03 eV on average (2% of the mean value), and by over 0.1 eV in 4 of 32, and the other direction's by 0.02 eV on average (1% of the mean value), and by over 0.1 eV in 3 of 32. In tests, mostly of metals' grain boundaries, a new search in a cell of about twice the area changed the easiest direction's value by 0.15 eV on average (8% of the mean value), and by over 0.1 eV in 7 of 12, and the other direction's by 0.13 eV on average (6% of the mean value), and by over 0.1 eV in 3 of 11. One ordered boundary or interface at 0 K isn't a real one, which is more disordered and has many routes. ", "lab_check": "Too few measurements could be compared to pass or fail our migration barriers in conducting compounds. The mean error of r²SCAN was 1.56 eV for 3 loosely measured activation energies of guests in films of TiN (205% of their size, with all of ours too high). Such measurements disagree widely, and a film may have open gaps between its grains.", "clean_boundary": {"method": "r²SCAN", "crystal": "θ phase", "sigma": 5, "disorientation_deg": 36.87, "energy_J_m2": 0.273, "excess_volume_A": 0.07, "work_of_separation_J_m2": 2.49, "roomiest_hole_radius_A": 1.96, "roomiest_hole_radius_in_the_bulk_A": 1.85, "repeat_in_coincidence_cells": 1, "found_by": "A search of 829 trials on interatomic potentials, ranked by the learned PET-MAD, varied the grains' slide, the boundary's number of atoms and its repeat, at the crystal's composition. r²SCAN relaxed the lowest candidates, and this is the lowest of those that ended soundly, or the simplest that ties with it."}, "doubts": ["Some of these results are doubtful; see the notes after them."], "in_the_perfect_crystal": [{"defect": "Ta in place of Al, with one Al vacancy", "searched": {"PET-MAD": {"starts": 122, "forms": 35, "paths": 73}, "r²SCAN": {"forms": 4, "paths": 2, "further_tops_looked_at": 1}}, "forms": [{"form": "A", "Ta": {"neighbours_A": {"Al": [2.81, 2.81, 2.81, 2.81, 2.92, 2.93, 3.54, 3.55, 3.56, 3.58], "Cu": [3.16, 3.17, 3.17, 3.17, 3.17, 3.17, 3.18, 3.18]}, "next_atom_beyond_those_A": 4.42, "Voronoi_volume_A3": 19.3, "from_the_nearest_Al_site_A": 1.35, "Bader_charge_e": 0.43, "moment_muB": 0.0}, "emptiest_Al_site_before_it_was_emptied": {"neighbours_A": {"Cu": [2.56, 2.56, 2.56, 2.56], "Al": [2.7, 2.85, 2.85, 3.07, 3.07, 3.07, 3.07, 3.19, 3.19, 3.19, 3.19]}, "next_atom_beyond_those_A": 4.24, "Voronoi_volume_A3": 15.6}, "nearest_atom_to_that_site_now_A": 1.36, "Ta_to_that_A": 1.36, "over_the_lowest_form_eV": {"r²SCAN": 0.0}}, {"form": "B", "Ta": {"neighbours_A": {"Cu": [2.63, 2.64, 2.71, 2.72], "Al": [2.71, 2.86, 2.92, 2.93, 3.07, 3.08, 3.12, 3.12, 3.16, 3.16]}, "next_atom_beyond_those_A": 4.19, "Voronoi_volume_A3": 17.0, "from_the_nearest_Al_site_A": 0.11, "Bader_charge_e": 0.23, "moment_muB": 0.0}, "emptiest_Al_site_before_it_was_emptied": {"neighbours_A": {"Cu": [2.56, 2.56, 2.56, 2.56], "Al": [2.7, 2.85, 2.85, 3.07, 3.07, 3.07, 3.07, 3.19, 3.19, 3.19, 3.19]}, "next_atom_beyond_those_A": 4.24, "Voronoi_volume_A3": 15.6}, "nearest_atom_to_that_site_now_A": 2.58, "Ta_to_that_A": 2.77, "over_the_lowest_form_eV": {"r²SCAN": 0.8}}], "main_hops": [{"hop": 1, "between_forms": ["B", "B"], "atoms_that_move_A": [["Ta", 2.7]], "Ta_at_the_top": {"neighbours_A": {"Cu": [2.49, 2.49], "Al": [2.78, 2.78, 2.79, 2.79]}, "next_atom_beyond_those_A": 3.12, "Voronoi_volume_A3": 17.9, "Bader_charge_e": 0.38, "moment_muB": 0.0}, "top_over_its_two_ends_eV": {"r²SCAN": [0.86, 0.86]}, "top_over_the_lowest_form_eV": {"r²SCAN": 1.65}}], "lowest_route_in_any_direction": {"hops_in_a_repeat": 9, "repeat_A": 4.87, "highest_hop": 1, "migration_barrier_eV": {"r²SCAN": 1.65, "PBEsol": 1.47, "RPBE": 1.35}}}], "at_the_boundary": [{"defect": "Ta in place of Al, with one Al vacancy", "searched": {"PET-MAD": {"starts": 696, "forms": 337, "paths": 618}, "r²SCAN": {"forms": 34, "paths": 25, "further_tops_looked_at": 9}}, "forms": [{"form": "A", "Ta": {"height_A": 1.32, "neighbours_A": {"Al": [2.63, 2.8, 2.84, 2.85, 2.86, 2.89, 2.9, 3.12, 3.21, 3.34], "Cu": [2.84, 2.84, 3.0, 3.04]}, "next_atom_beyond_those_A": 3.47, "Voronoi_volume_A3": 17.0, "from_the_nearest_Al_site_A": 0.8, "Bader_charge_e": -0.05, "moment_muB": 0.0}, "emptiest_Al_site_before_it_was_emptied": {"height_A": 0.0, "neighbours_A": {"Cu": [2.38, 2.38, 2.38, 2.38]}, "next_atom_beyond_those_A": 2.66, "Voronoi_volume_A3": 13.7}, "nearest_atom_to_that_site_now_A": 1.95, "Ta_to_that_A": 3.96, "over_the_lowest_form_eV": {"r²SCAN": 0.0}}, {"form": "B", "Ta": {"height_A": 3.3, "neighbours_A": {"Al": [2.67, 2.9, 2.9, 2.93, 2.93, 2.95, 2.95, 3.11, 3.31, 3.32, 3.37], "Cu": [2.68, 2.71, 2.72, 2.73]}, "next_atom_beyond_those_A": 3.97, "Voronoi_volume_A3": 16.2, "from_the_nearest_Al_site_A": 0.3, "Bader_charge_e": 0.14, "moment_muB": 0.0}, "emptiest_Al_site_before_it_was_emptied": {"height_A": 0.0, "neighbours_A": {"Cu": [2.38, 2.38, 2.38, 2.38]}, "next_atom_beyond_those_A": 2.66, "Voronoi_volume_A3": 13.7}, "nearest_atom_to_that_site_now_A": 2.19, "Ta_to_that_A": 4.69, "over_the_lowest_form_eV": {"r²SCAN": 0.52}}, {"form": "C", "Ta": {"height_A": 4.1, "neighbours_A": {"Al": [2.62, 2.86, 2.87, 2.87, 2.88, 2.95, 2.97, 3.0, 3.06], "Cu": [2.76, 2.78, 2.8, 2.8]}, "next_atom_beyond_those_A": 3.74, "Voronoi_volume_A3": 16.4, "from_the_nearest_Al_site_A": 0.53, "moment_muB": -0.0}, "emptiest_Al_site_before_it_was_emptied": {"height_A": 0.0, "neighbours_A": {"Cu": [2.54, 2.54], "Al": [2.64, 2.64, 2.88, 2.88, 2.88, 2.88, 2.95, 2.95, 3.07, 3.07, 3.07]}, "next_atom_beyond_those_A": 3.99, "Voronoi_volume_A3": 15.5}, "nearest_atom_to_that_site_now_A": 2.47, "Ta_to_that_A": 5.26, "over_the_lowest_form_eV": {"r²SCAN": 0.83}}, {"form": "D", "Ta": {"height_A": 2.64, "neighbours_A": {"Cu": [2.58, 2.61, 2.91, 3.13], "Al": [2.81, 2.82, 2.89, 2.93, 2.94, 2.96]}, "next_atom_beyond_those_A": 3.25, "Voronoi_volume_A3": 18.1, "from_the_nearest_Al_site_A": 1.35, "Bader_charge_e": 0.5, "moment_muB": 0.0}, "emptiest_Al_site_before_it_was_emptied": {"height_A": 3.62, "neighbours_A": {"Cu": [2.54, 2.54, 2.56, 2.56], "Al": [2.68, 2.83, 2.83, 3.04, 3.04, 3.06, 3.06, 3.15, 3.18, 3.27]}, "next_atom_beyond_those_A": 3.62, "Voronoi_volume_A3": 15.6}, "nearest_atom_to_that_site_now_A": 1.55, "Ta_to_that_A": 1.55, "over_the_lowest_form_eV": {"r²SCAN": 1.73}}, {"form": "E", "Ta": {"height_A": 2.38, "neighbours_A": {"Al": [2.61, 2.73, 2.77, 2.78, 2.82, 2.87, 2.97], "Cu": [2.82, 2.83, 2.85, 2.85]}, "next_atom_beyond_those_A": 3.53, "Voronoi_volume_A3": 16.8, "from_the_nearest_Al_site_A": 0.81, "moment_muB": -0.0}, "emptiest_Al_site_before_it_was_emptied": {"height_A": 3.52, "neighbours_A": {"Cu": [2.52, 2.52, 2.54, 2.54], "Al": [2.71, 2.86, 2.86, 3.06, 3.06, 3.1, 3.1, 3.17, 3.18, 3.19]}, "next_atom_beyond_those_A": 3.53, "Voronoi_volume_A3": 15.6}, "nearest_atom_to_that_site_now_A": 2.41, "Ta_to_that_A": 2.91, "host_atoms_well_off_their_sites": 1, "over_the_lowest_form_eV": {"r²SCAN": 1.82}}], "main_hops": [{"hop": 1, "between_forms": ["one that isn't listed", "one that isn't listed"], "atoms_that_move_A": [["Ta", 2.9], ["Al", 2.65]], "Ta_at_the_top": {"height_A": 2.99, "neighbours_A": {"Cu": [2.53, 2.56, 2.84, 3.02], "Al": [2.81, 2.83, 2.85, 2.9, 2.96, 2.99, 3.03]}, "next_atom_beyond_those_A": 3.37, "Voronoi_volume_A3": 17.2, "Bader_charge_e": 0.44, "moment_muB": -0.0}, "top_over_the_lowest_form_eV": {"r²SCAN": 1.84}}, {"hop": 2, "between_forms": ["D", "C"], "atoms_that_move_A": [["Al", 2.16], ["Ta", 1.94], ["Al", 0.9]], "Ta_at_the_top": {"height_A": 3.03, "neighbours_A": {"Cu": [2.52, 2.55, 2.8, 2.96], "Al": [2.83, 2.84, 2.86, 2.96, 2.96, 2.98]}, "next_atom_beyond_those_A": 3.37, "Voronoi_volume_A3": 18.0, "Bader_charge_e": 0.55, "moment_muB": 0.0}, "top_over_its_two_ends_eV": {"r²SCAN": [0.11, 1.01]}, "top_over_the_lowest_form_eV": {"r²SCAN": 1.84}}, {"hop": 3, "between_forms": ["E", "B"], "atoms_that_move_A": [["Ta", 2.76], ["Al", 1.93]], "Ta_at_the_top": {"height_A": 2.21, "neighbours_A": {"Cu": [2.57, 2.69, 3.16, 3.16], "Al": [2.63, 2.7, 2.72, 2.82, 2.84, 3.04]}, "next_atom_beyond_those_A": 3.39, "Voronoi_volume_A3": 18.4, "moment_muB": 0.0}, "top_over_its_two_ends_eV": {"r²SCAN": [1.17, 2.47]}, "top_over_the_lowest_form_eV": {"r²SCAN": 2.99}}], "lowest_route_along_[001]": {"hops_in_a_repeat": 9, "repeat_A": {"[001]": 4.8, "[1-30]": 0.0}, "highest_hop": 2, "migration_barrier_eV": {"r²SCAN": 1.84, "PBEsol": 1.65, "RPBE": 1.61}}, "lowest_route_along_[1-30]": {"hops_in_a_repeat": 17, "repeat_A": {"[001]": 2.4, "[1-30]": 9.49}, "highest_hop": 3, "migration_barrier_eV": {"r²SCAN": 2.99, "PBEsol": 2.93, "RPBE": 2.57}}}], "result": {"in the perfect crystal": {"migration_barrier_eV": {"r²SCAN": 1.65, "PBEsol": 1.47, "RPBE": 1.35}}, "along [001]": {"migration_barrier_eV": {"r²SCAN": 1.84, "PBEsol": 1.65, "RPBE": 1.61}}, "along [1-30]": {"migration_barrier_eV": {"r²SCAN": 2.99, "PBEsol": 2.93, "RPBE": 2.57}}, "segregation_energy_eV_negative_if_bound": {"r²SCAN": -0.61, "PBEsol": -0.63, "RPBE": -0.66}, "easiest_top_over_the_lowest_state_in_the_perfect_crystal_eV": {"r²SCAN": 1.23, "PBEsol": 1.02, "RPBE": 0.94}, "easiest_direction_less_the_perfect_crystal_eV": {"r²SCAN": 0.19, "PBEsol": 0.18, "RPBE": 0.25}, "agreement": "The methods agree on the sign. In r²SCAN, PBEsol and RPBE the migration barrier is higher along the boundary. They span 0.07 eV, or 28% of the largest.", "with_the_segregation_energy_counted": {"about": "That difference plus the segregation energy is the change in the activation energy of the flux that this defect carries, while it's dilute and in equilibrium with the perfect crystal. A strongly bound one soon fills its sites, and then gains less. Another defect may carry more.", "easiest_direction_less_the_perfect_crystal_eV": {"r²SCAN": -0.42, "PBEsol": -0.45, "RPBE": -0.41}, "agreement": "The methods agree on the sign. In r²SCAN, PBEsol and RPBE that flux has a lower activation energy along the boundary. They span 0.04 eV, or 9% of the largest."}, "log10_rates": {"about": "The common logarithm of (kT/h) exp(−E/kT), per second, with that migration barrier as E. The prefactor is assumed, and entropies and correlation are left out, so it may be off by a few powers of ten. It's for a defect that is already there.", "at_100_C": {"easiest direction": {"r²SCAN": -12.0, "PBEsol": -9.4, "RPBE": -8.9, "spread": 3.1}, "perfect crystal": {"r²SCAN": -9.4, "PBEsol": -7.0, "RPBE": -5.3, "spread": 4.1}}, "at_400_C": {"easiest direction": {"r²SCAN": -0.6, "PBEsol": 0.8, "RPBE": 1.1, "spread": 1.7}, "perfect crystal": {"r²SCAN": 0.8, "PBEsol": 2.1, "RPBE": 3.0, "spread": 2.2}}}}, "structures": {"of": "Ta in place of Al, with one Al vacancy, at the boundary, relaxed in r²SCAN", "cell_A": [[9.5995, 0.0, 0.0], [-2.3999, 9.4891, 0.0], [0.0, 0.0, 26.7024]], "boundary_at_z_A": 13.35, "symbols": "Cu Cu Cu Cu Cu Cu Cu Cu Cu Cu Cu Cu Al Al Al Al Al Al Al Al Al Al Al Al Al Al Al Al Cu Cu Cu Cu Cu Cu Cu Cu Cu Cu Cu Cu Cu Cu Cu Cu Cu Cu Cu Cu Cu Cu Cu Cu Cu Cu Cu Cu Cu Cu Cu Cu Cu Cu Cu Cu Cu Cu Cu Cu Cu Cu Cu Cu Al Al Al Al Al Al Al Al Al Al Al Al Al Al Al Al Al Al Al Al Al Al Al Al Al Al Al Al Al Al Al Al Al Al Al Al Al Al Al Al Al Al Al Al Al Al Al Al Al Al Al Al Al Al Al Al Al Al Al Al Al Al Al Al Al Al Al Al Al Al Al Al Al Al Al Al Al Al Al Al Al Al Al Al Al Al Al Al Al Al Al Al Al Al Ta", "lowest_form_A": [[1.2, 1.06, 0.0], [3.6, 1.06, 0.0], [5.97, 4.74, 1.99], [3.63, 4.74, 1.99], [3.63, 4.74, 24.72], [5.97, 4.74, 24.72], [6.0, 1.06, 0.0], [8.4, 1.06, 0.0], [10.77, 4.74, 1.99], [8.43, 4.74, 1.99], [8.43, 4.74, 24.72], [10.77, 4.74, 24.72], [4.8, 6.38, 0.0], [4.8, 3.39, 0.0], [2.4, 5.23, 0.0], [2.4, 8.3, 0.0], [4.8, 8.8, 1.51], [2.4, 2.55, 1.64], [2.4, 2.55, 25.06], [4.8, 8.8, 25.19], [9.6, 6.38, 0.0], [9.6, 3.39, 0.0], [7.2, 5.23, 0.0], [7.2, 8.3, 0.0], [9.6, 8.8, 1.51], [7.2, 2.55, 1.64], [7.2, 2.55, 25.06], [9.6, 8.8, 25.19], [6.0, 8.55, 3.81], [3.61, 8.56, 3.8], [1.21, 2.83, 5.73], [3.61, 2.84, 5.72], [3.6, 6.64, 7.67], [6.0, 6.63, 7.68], [3.6, 0.92, 9.48], [1.22, 0.95, 9.53], [3.53, 4.69, 11.38], [1.19, 4.71, 11.48], [6.01, 8.41, 13.34], [3.6, 8.39, 13.35], [1.12, 4.85, 15.38], [3.5, 4.76, 15.31], [1.16, 0.96, 17.1], [3.55, 0.95, 17.12], [5.96, 6.66, 19.05], [3.56, 6.68, 19.08], [3.58, 2.84, 20.95], [1.18, 2.84, 20.96], [3.6, 8.57, 22.9], [5.99, 8.57, 22.91], [10.8, 8.55, 3.8], [8.41, 8.55, 3.8], [6.01, 2.83, 5.75], [8.4, 2.83, 5.76], [8.4, 6.63, 7.67], [10.79, 6.63, 7.66], [8.41, 0.91, 9.54], [6.03, 0.88, 9.52], [8.38, 4.7, 11.5], [5.99, 4.66, 11.5], [10.78, 8.51, 13.36], [8.42, 8.51, 13.35], [5.95, 4.71, 15.2], [8.32, 4.75, 15.19], [5.98, 0.94, 17.16], [8.36, 0.95, 17.15], [10.75, 6.67, 19.09], [8.36, 6.67, 19.06], [8.38, 2.84, 20.95], [5.98, 2.85, 20.95], [8.4, 8.57, 22.9], [10.79, 8.57, 22.91], [4.8, 0.72, 2.25], [2.4, 6.95, 2.28], [4.81, 3.11, 3.52], [4.8, 6.3, 3.63], [2.41, 1.3, 4.08], [2.4, 4.5, 4.22], [2.4, 6.93, 5.41], [4.8, 0.59, 5.48], [4.81, 5.08, 6.03], [4.8, 8.25, 6.08], [2.4, 1.19, 7.27], [2.4, 4.41, 7.34], [2.4, 8.86, 7.89], [4.81, 2.53, 7.96], [4.8, 4.98, 9.2], [4.81, 8.14, 9.34], [2.38, 3.19, 9.71], [2.37, 6.4, 9.92], [4.85, 2.48, 10.97], [2.23, 8.88, 11.14], [4.8, 6.86, 11.76], [1.75, 3.43, 13.62], [2.34, 6.15, 13.37], [4.51, 3.75, 13.34], [4.93, 1.12, 13.38], [2.4, 0.75, 14.83], [4.79, 6.91, 14.97], [2.36, 8.76, 15.62], [4.78, 2.56, 15.72], [2.35, 6.39, 16.87], [2.34, 3.23, 16.95], [4.76, 8.19, 17.4], [4.75, 5.02, 17.51], [4.77, 2.58, 18.72], [2.36, 8.91, 18.8], [2.37, 4.42, 19.35], [2.37, 1.22, 19.38], [4.78, 8.3, 20.64], [4.77, 5.1, 20.68], [4.79, 0.61, 21.23], [2.37, 6.95, 21.31], [2.39, 4.51, 22.48], [2.39, 1.32, 22.62], [4.8, 6.31, 23.08], [4.79, 3.12, 23.17], [2.4, 6.95, 24.43], [4.8, 0.73, 24.45], [9.6, 0.72, 2.25], [7.2, 6.95, 2.28], [9.6, 3.11, 3.52], [9.6, 6.3, 3.63], [7.21, 1.3, 4.09], [7.2, 4.5, 4.23], [7.2, 6.92, 5.41], [9.61, 0.58, 5.48], [9.6, 5.08, 6.03], [9.6, 8.26, 6.08], [7.22, 1.17, 7.28], [7.2, 4.38, 7.42], [7.21, 8.87, 7.91], [9.61, 2.56, 7.98], [9.58, 5.0, 9.24], [9.6, 8.18, 9.32], [7.22, 3.17, 9.8], [7.19, 6.37, 9.96], [9.57, 2.53, 11.11], [7.37, 8.88, 11.14], [9.59, 6.91, 11.79], [7.23, 0.6, 11.8], [7.34, 3.18, 13.31], [7.2, 6.14, 13.33], [9.56, 1.16, 13.38], [7.22, 0.62, 14.9], [9.54, 6.97, 14.97], [7.21, 8.76, 15.6], [9.5, 2.61, 15.62], [7.15, 6.35, 16.81], [7.16, 3.22, 16.91], [9.56, 8.21, 17.41], [9.52, 5.02, 17.54], [9.58, 2.58, 18.71], [7.16, 8.91, 18.79], [7.17, 4.41, 19.31], [7.18, 1.21, 19.4], [9.57, 8.31, 20.63], [9.56, 5.09, 20.68], [9.59, 0.6, 21.22], [7.17, 6.94, 21.3], [7.2, 4.51, 22.48], [7.19, 1.32, 22.62], [9.6, 6.3, 23.08], [9.59, 3.12, 23.17], [7.2, 6.95, 24.42], [9.6, 0.73, 24.45], [2.46, 1.46, 12.03]], "top_of_the_easiest_route_A": [[1.2, 1.06, 0.0], [3.6, 1.06, 0.0], [5.97, 4.74, 1.99], [3.63, 4.74, 1.99], [3.63, 4.74, 24.72], [5.97, 4.74, 24.72], [6.0, 1.06, 0.0], [8.4, 1.06, 0.0], [10.77, 4.74, 1.99], [8.43, 4.74, 1.99], [8.43, 4.74, 24.72], [10.77, 4.74, 24.72], [4.8, 6.38, 0.0], [4.8, 3.39, 0.0], [2.4, 5.23, 0.0], [2.4, 8.3, 0.0], [4.8, 8.8, 1.51], [2.4, 2.55, 1.64], [2.4, 2.55, 25.06], [4.8, 8.8, 25.19], [9.6, 6.38, 0.0], [9.6, 3.39, 0.0], [7.2, 5.23, 0.0], [7.2, 8.3, 0.0], [9.6, 8.8, 1.51], [7.2, 2.55, 1.64], [7.2, 2.55, 25.06], [9.6, 8.8, 25.19], [5.98, 8.54, 3.8], [3.59, 8.55, 3.79], [1.18, 2.8, 5.77], [3.56, 2.81, 5.78], [3.58, 6.57, 7.6], [5.97, 6.59, 7.63], [3.65, 0.64, 9.48], [1.25, 0.86, 9.51], [3.62, 5.18, 11.48], [1.28, 4.78, 11.4], [6.04, 8.54, 13.4], [3.62, 8.59, 13.36], [1.23, 4.83, 15.34], [3.58, 4.81, 15.3], [1.21, 1.0, 17.12], [3.6, 1.01, 17.08], [6.0, 6.71, 19.07], [3.6, 6.72, 19.07], [3.6, 2.87, 20.95], [1.21, 2.87, 20.95], [3.61, 8.59, 22.9], [6.0, 8.59, 22.91], [10.78, 8.55, 3.79], [8.39, 8.55, 3.79], [5.96, 2.79, 5.78], [8.37, 2.79, 5.75], [8.37, 6.59, 7.59], [10.78, 6.52, 7.56], [8.41, 0.92, 9.58], [5.99, 0.91, 9.63], [8.38, 4.71, 11.38], [6.02, 4.76, 11.37], [10.84, 8.57, 13.31], [8.43, 8.51, 13.34], [6.01, 4.8, 15.3], [8.37, 4.83, 15.33], [6.0, 1.01, 17.09], [8.39, 1.0, 17.14], [10.8, 6.72, 19.07], [8.4, 6.72, 19.07], [8.4, 2.87, 20.95], [6.01, 2.88, 20.94], [8.41, 8.59, 22.9], [10.8, 8.59, 22.9], [4.8, 0.73, 2.25], [2.39, 6.94, 2.28], [4.78, 3.11, 3.54], [4.79, 6.28, 3.64], [2.38, 1.3, 4.08], [2.39, 4.46, 4.22], [2.39, 6.91, 5.36], [4.77, 0.58, 5.47], [4.74, 5.02, 6.02], [4.78, 8.26, 6.07], [2.4, 1.16, 7.31], [2.38, 4.16, 7.69], [2.42, 8.76, 7.84], [4.79, 2.48, 8.04], [4.82, 4.96, 9.18], [4.78, 8.16, 9.23], [2.35, 6.24, 9.72], [2.36, 3.1, 13.18], [2.47, 8.6, 11.08], [4.98, 7.11, 11.77], [2.38, 0.65, 11.74], [4.76, 4.22, 13.3], [2.41, 6.25, 13.43], [4.79, 1.43, 12.82], [2.43, 0.79, 14.81], [4.82, 7.02, 14.99], [2.4, 8.85, 15.55], [4.79, 2.52, 15.44], [2.41, 6.46, 16.84], [2.42, 3.26, 16.94], [4.8, 8.26, 17.42], [4.8, 5.06, 17.53], [4.8, 2.62, 18.7], [2.4, 8.96, 18.77], [2.41, 4.47, 19.34], [2.41, 1.25, 19.37], [4.81, 8.34, 20.64], [4.8, 5.12, 20.68], [4.81, 0.63, 21.22], [2.4, 6.96, 21.31], [2.4, 4.53, 22.48], [2.41, 1.34, 22.6], [4.8, 6.32, 23.08], [4.8, 3.14, 23.16], [2.41, 6.96, 24.42], [4.81, 0.74, 24.46], [9.6, 0.72, 2.25], [7.19, 6.94, 2.27], [9.58, 3.1, 3.54], [9.59, 6.29, 3.62], [7.18, 1.3, 4.08], [7.18, 4.45, 4.22], [7.16, 6.89, 5.38], [9.58, 0.57, 5.47], [9.59, 5.0, 6.01], [9.58, 8.23, 6.05], [7.18, 1.16, 7.34], [7.19, 4.35, 7.38], [7.2, 8.85, 7.89], [9.58, 2.5, 7.98], [9.57, 4.93, 9.16], [9.59, 8.04, 9.24], [7.22, 3.15, 9.79], [7.2, 6.35, 9.84], [9.88, 2.59, 10.97], [7.23, 8.76, 11.1], [9.63, 6.94, 11.76], [7.27, 0.7, 11.82], [7.18, 3.19, 13.33], [7.22, 6.16, 13.36], [9.61, 4.29, 13.36], [9.61, 1.29, 13.31], [7.22, 0.81, 14.84], [9.62, 7.03, 14.96], [7.23, 8.86, 15.59], [9.59, 2.62, 15.64], [7.19, 6.44, 16.85], [7.17, 3.25, 16.93], [9.61, 8.25, 17.4], [9.59, 5.06, 17.56], [9.6, 2.62, 18.71], [7.2, 8.96, 18.79], [7.21, 4.47, 19.34], [7.2, 1.25, 19.38], [9.6, 8.34, 20.64], [9.6, 5.13, 20.68], [9.6, 0.63, 21.23], [7.2, 6.97, 21.31], [7.21, 4.53, 22.48], [7.2, 1.34, 22.61], [9.6, 6.32, 23.08], [9.6, 3.13, 23.17], [7.2, 6.96, 24.42], [9.61, 0.74, 24.46], [3.14, 2.99, 10.32]]}, "notes_on_the_results": {"doubts": ["For Ta in place of Al, with one Al vacancy, at the boundary: in this narrow cell it can travel through its periodic image, by a closed row of displaced atoms or by leaving a part of itself behind, which is no lone defect's route. Such forms, and the hops whose proposed paths do so, were set aside. "]}, "run_times": ["search for forms and paths on the learned potential PET-MAD, 2 runs (167 atoms): 4,219 to 9,822 s each on 16 vCPUs (AMD EPYC 9755).", "r²SCAN relaxations of forms, paths and saddles in the DFT code, 25 runs (167 atoms): 23 to 197 s each on one H100.", "force constants on the learned potential PET-MAD, from which DFT's optimiser starts, 21 runs (167 atoms): 53 to 411 s each on 8 vCPUs (AMD EPYC 9755).", "search for forms and paths on the learned potential PET-MAD, 25 runs (95 to 167 atoms): 3 to 1,118 s each on 8 vCPUs (AMD EPYC, AMD EPYC 9755, Intel Xeon).", "r²SCAN single point, with a search for lower electronic states, in the DFT code, 12 runs (95 to 168 atoms): 20 to 57 s each on one H100.", "PBEsol stresses of the perfect crystal, for its lattice, in the DFT code (6 atoms): 51 s on 16 vCPUs (AMD EPYC).", "PBEsol single point, with a search for lower electronic states, in the DFT code, 7 runs (95 to 168 atoms): 15 to 29 s each on one H100.", "RPBE stresses of the perfect crystal, for its lattice, in the DFT code (6 atoms): 49 s on 16 vCPUs (AMD EPYC).", "RPBE single point, with a search for lower electronic states, in the DFT code, 7 runs (95 to 168 atoms): 15 to 22 s each on one H100.", "r²SCAN relaxations of forms, paths and saddles in the DFT code, 6 runs (95 atoms): 329 to 1,382 s each on 8 vCPUs (AMD EPYC 9755).", "r²SCAN single point, with a search for lower electronic states, in the DFT code (96 atoms): 247 s on 8 vCPUs (AMD EPYC).", "PBEsol single point, with a search for lower electronic states, in the DFT code (96 atoms): 120 s on 8 vCPUs (AMD EPYC).", "RPBE single point, with a search for lower electronic states, in the DFT code (96 atoms): 129 s on 8 vCPUs (AMD EPYC)."]}